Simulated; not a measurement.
{"formula": "Li2MnGeSe4", "space_group": "Pmn2_1", "property": "magnetic ground state among collinear orders", "method": {"name": "r²SCAN", "program": "dft", "known_error": "On insulators without a U in our tests, it told rightly whether a magnet has a net moment or is an antiferromagnet in 124 of 135, missed measured ordered moments by 0.4 μB on average, and gave an order to 9 of 22 that really have none. Its competing phases and elements may have used any of our builds. Put on one zero, their energies agreed within 0.13 meV per atom in nine of ten, but about one magnetic run in fifty ended in another state."}, "notes": ["The moments are spins alone, and a site's is that within a sphere whose radius is about 0.4 of its atom's shortest bond.", "The crystal lies 5 meV per atom above another structure of this formula, one built by analogy with a form of Li₂ZnGeSe₄, in space group Pc."], "caution": "Some of these results are doubtful; see the notes after them.", "structure": {"cell": {"a": 8.031, "b": 7.179, "c": 6.662}, "sites": [["Li", "4b", 0.2458, 0.1721, 0], ["Mn", "2a", 0, 0.3498, 0.4944], ["Ge", "2a", 0, 0.6676, 0.9992], ["Se", "2a", 0, 0.3596, 0.877], ["Se", "2a", 0, 0.6761, 0.3543], ["Se", "4b", 0.2387, 0.8302, 0.8831]], "relaxed_in": "r²SCAN", "starting_structure": "a calculated one from the Alexandria database"}, "values": {"magnetic_order": "antiferromagnetic", "kind_of_order_is_decided_in_this_method": true, "net_moment_μB_per_formula_unit": 0.0, "site_moments_μB": {"Mn": [4.29, -4.29]}, "list_of_orders": [{"order": "the ground state's order (spins opposed in half of the Mn–Mn pairs at 5.65 Å, all at 6.66 Å and none at 7.18 Å)", "energy_meV_per_magnetic_atom": -7.5}, {"order": "spins opposed in half of the Mn–Mn pairs at 5.65 Å, none at 6.66 Å and none at 7.18 Å", "energy_meV_per_magnetic_atom": -5.0}, {"order": "spins opposed in half of the Mn–Mn pairs at 5.65 Å, none at 6.66 Å and all at 7.18 Å", "energy_meV_per_magnetic_atom": -4.8}, {"order": "spins opposed in half of the Mn–Mn pairs at 5.65 Å, all at 6.66 Å and all at 7.18 Å", "energy_meV_per_magnetic_atom": -3.8}, {"order": "spins opposed in all of the Mn–Mn pairs at 5.65 Å, none at 6.66 Å and all at 7.18 Å", "energy_meV_per_magnetic_atom": -3.1}, {"order": "parallel spins", "energy_meV_per_magnetic_atom": 0}]}, "ground_state": {"method": "r²SCAN", "program": "dft", "energy_above_hull_meV_per_atom": 5}, "notes_on_the_results": {"notes": ["By their coarse meshes of k-points, the list's energies can be several meV off.", "Spins are opposed in half of the Mn–Mn pairs at 5.65 Å and in all at 6.66 Å. The spins form alternating (101) layers, 5.1 Å apart.", "This is the lowest state found from eight collinear starts. The list's distances and energies, per Mn, are from rougher runs with fewer k-points, on the structure relaxed from parallel spins. With the full k-points, and relaxed only where that promised a gain, this state lies 7.0 meV per Mn below parallel spins. Relaxing this order promised next to no gain, so its structure is the one to which the parallel start relaxed. The list leaves out further states, from −3.0 up.", "Without a U, the gap in r²SCAN of a compound with moments on an open d shell can be several times too narrow."]}}